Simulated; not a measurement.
{"formula": "HfSbTe", "space_group": "Immm", "property": "plasma frequency and Fermi velocity", "method": {"name": "r²SCAN+rVV10", "program": "The DFT code and BoltzTraP2 26.3.1", "known_error": "In our tests on 28 metals, its plasma frequencies missed the measured ones by 13% in the median and were mostly too high, most of all in the magnets Fe and FeSn, at 1.7 and 2.6 times the measured."}, "notes": ["BoltzTraP2 interpolated the bands from 13202 irreducible k-points. The sums over the Fermi surface are at 300 K, without spin–orbit coupling. The plasma frequency is Drude's, unscreened. All electrons are taken to have one mean free path λ, which isn't calculated. Correlations that make electrons heavier are left out."], "values": {"plasma_frequency_eV": 1.58, "rms_fermi_velocity_1e5_m_per_s": 4.18, "resistivity_times_mean_free_path_1e-16_ohm_m2": 92.4, "lowest_plasma_frequency_eV": 0.93, "highest_plasma_frequency_eV": 2.04, "resistivity_times_mean_free_path_along_best_axis_1e-16_ohm_m2": 64.6, "resistivity_times_mean_free_path_along_worst_axis_1e-16_ohm_m2": 200}, "structure": {"cell": {"a": 3.886, "b": 5.757, "c": 13.444}, "sites": [["Hf", "4i", 0, 0, 0.3719], ["Sb", "4g", 0, 0.2429, 0], ["Te", "4j", 0.5, 0, 0.2093]], "relaxed_in": "r²SCAN+rVV10", "starting_structure": "a calculated one from the Alexandria database"}, "ground_state": {"method": "r²SCAN+rVV10", "program": "dft", "energy_above_hull_meV_per_atom": 0, "magnetic_order": "none"}, "notes_on_the_results": {"notes": ["The plasma frequency is 2.04 eV along a, 1.59 along c and 0.93 along b, with a root mean square of 1.58. On their own k-mesh, these sums have 0.14 states per eV and atom at the Fermi level.", "The resistivity times λ is 64.6 × 10⁻¹⁶ Ω m² along a, 83.4 along c and 200 along b, with a harmonic mean of 92.4.", "The remaining notes are on the crystal's structure and ground state.", "Spin–orbit coupling takes the ground state's density of states at the Fermi level from 0.15 to 0.11 per eV per atom."]}, "run_times": {"this_property": ["r²SCAN+rVV10 single point with band energies (6 atoms, 320 k-points, bands at 93 k-points): 28 s on 4 vCPUs (AMD EPYC).", "r²SCAN+rVV10 single point with band energies, 15 runs (6 atoms, 320 k-points): from 11 s (bands at 320 k-points) to 55 s (bands at 2,641 k-points) on 16 vCPUs (AMD EPYC), summing to 7.3 min.", "BoltzTraP2, band interpolation and Boltzmann transport, 4 runs (6 atoms): from 2 s (4 bands, 93 irreducible k-points) to 17 s (5 bands, 1,734 irreducible k-points) on 4 vCPUs (AMD EPYC), summing to 26 s.", "BoltzTraP2, band interpolation and Boltzmann transport, 2 runs (6 atoms, 5 bands): 73 s (4,283 irreducible k-points) and 11 min (13,202 irreducible k-points) on 32 vCPUs.", "Together these used 8.4 vCPU-hours."]}}